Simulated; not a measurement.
{"formula": "LaRhPO", "space_group": "P4/nmm", "property": "magnetic moments under pressure", "method": {"name": "r²SCAN, from cells of slightly less and more volume with the shape and atoms relaxed, at 0 K", "program": "dft", "known_error": "In our tests of r²SCAN on three strongly magnetic metals, the net moment's fall with pressure was within 12% of the measured one in two of them, but three times too small in YFe₂, and in 29 crystals whose d ln m/d ln V was 1 or more, another meta-GGA found no magnetic order in half, and typically differed by a factor of two in the rest."}, "caution": "Some of these results are doubtful; see the notes after them.", "structure": {"origin_choice": 2, "cell": {"a": 4.046, "c": 8.541}, "sites": [["La", "2c", 0.25, 0.25, 0.3556], ["Rh", "2a", 0.75, 0.25, 0], ["P", "2c", 0.25, 0.25, 0.8599], ["O", "2b", 0.75, 0.25, 0.5]], "relaxed_in": "r²SCAN", "starting_structure": "a calculated one from the Alexandria database"}, "values": {"log_moment_slope_with_log_volume": null, "hydrostatic_bulk_modulus_GPa": 104}, "ground_state": {"method": "r²SCAN", "program": "dft", "energy_above_hull_meV_per_atom": 0, "magnetic_order": "ferromagnetic", "kind_of_order_is_decided_in_this_method": false}, "notes_on_the_results": {"notes": ["With 2% less and more volume (steps of 0.02 in ln V), and the shape and atoms relaxed, in the same magnetic order, the pressure changes by +2.15 and −2.00 GPa, which is a bulk modulus of 104 GPa. Each 1% of volume changes a by 0.25% and c by 0.50%.", "The integral of the spin density's size, which is 0.10 μB per atom, changes by −8.27% when squeezed and by +4.11% when stretched. Those make no single slope, as where the spin state changes. The squeezed side alone gives a d ln m/d ln V of 4.13 and the stretched side 2.06, and neither counts as a result.", "Its elastic constants didn't settle whether the structure is mechanically stable, and these results are for it with its symmetry kept.", "The remaining notes are on the crystal's structure and ground state.", "The magnetic order is undecided, since the lowest states are too close to rank with confidence. DFT often gives a metal weak moments that the real one lacks, so this one's may not be real."]}, "run_times": {"this_property": ["r²SCAN relaxation in a fixed cell, 7 runs (8 atoms, 576 k-points, spin-polarised): from 9 s (1 step) to 20 s (4 steps) on 16 vCPUs (AMD EPYC), summing to 1.8 min."]}}